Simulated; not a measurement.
{"formula": "RhRuO4", "space_group": "Cmmm", "property": "band gap", "method": {"name": "HSE06, without phonons or spin–orbit coupling", "program": "dft", "known_error": "In our tests HSE06 left no gap in two magnets that are measured to have one of about 1 eV or more."}, "notes": ["The calculation keeps the crystal's symmetry, so it could miss a gap that needs orbitals or charges to order, or atoms to pair.", "Spin–orbit coupling, which is left out, can open a gap in a partly filled 4d or 5d shell.", "An atomic sphere holds only a third to three quarters of a 4d or 5d ion's spin.", "The remaining notes are on the crystal's structure and ground state.", "Without a U, r²SCAN can turn an insulating oxide or halide with moments into a metal.", "r²SCAN can give a metal moments that are too large, or that the real one lacks, and can choose the wrong order."], "caution": "The crystal's structure or ground state is in some doubt; see the notes after the results.", "structure": {"cell": {"a": 6.304, "b": 6.386, "c": 3.1}, "sites": [["Rh", "2a", 0, 0, 0], ["Ru", "2c", 0.5, 0, 0.5], ["O", "4h", 0.1979, 0, 0.5], ["O", "4i", 0, 0.3099, 0]], "relaxed_in": "r²SCAN", "starting_structure": "a calculated one from the Open Quantum Materials Database"}, "values": {"band_gap_eV": 0.0, "sizes_of_the_largest_moments_within_atomic_spheres_μB": {"Ru": 0.54}}, "ground_state": {"method": "r²SCAN", "program": "dft", "energy_above_hull_meV_per_atom": 0, "band_gap_eV": 0.0, "magnetic_order": "antiferromagnetic"}, "notes_on_the_results": {"notes": ["The valence and conduction bands overlap, by at least 0.12 eV.", "The remaining notes are on the crystal's structure and ground state.", "The crystal's relaxation began in space group P2/m with 6 atoms in the primitive cell, and ended within 0.03 Å of the higher symmetry of space group Cmmm.", "The ground state leaves out spin–orbit coupling, which is strong on Ru, and can change or remove the moments, and with them the order and any gap."]}, "run_times": {"this_property": ["HSE06 single point with band energies, 2 runs (12 atoms, 108 k-points, bands at 8 k-points, spin-polarised): 29 to 32 s each on 16 vCPUs (AMD EPYC).", "PBEsol+U single point, 6 runs (12 atoms, 3×3×3 k-mesh, spin-polarised): 5 to 10 s each on 4 vCPUs, summing to 46 s.", "PBEsol+U search for the lowest filling of the orbitals (12 atoms, 3×3×3 k-mesh, spin-polarised, light settings): 55 s on 4 vCPUs (Intel Xeon).", "Together these used 23 vCPU-minutes."]}}